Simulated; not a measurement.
{"formula": "LaCoNiSi2", "space_group": "I-4m2", "property": "orbital make-up of the electronic states", "method": {"name": "r²SCAN, with Löwdin's projections of the states", "program": "our DFT code", "known_error": "In our tests on 61 crystals, our DFT code and VASP agreed within 0.05 eV on a centre and 1 point on a share nine times in ten, but another choice of orbitals often changes a share by 10 to 60% of itself, and typically moves a centre by 0.1 eV, or by 0.3 for an early metal's d and 0.7 for a metal's p."}, "notes": ["Our DFT code projects the states on free atoms' orbitals, made orthogonal by Löwdin's method, and our own script averages over energy, so counts and shares are approximate.", "A shell's centre is the mean energy of the middle 80% of its filled states, over all its element's atoms, and its marks are the means around their 10% and 90% points. Its count includes its share of the bonds, so a formally empty shell has one too.", "Energies are from the Fermi level, and states are counted down to −12 eV, or −17 for La 5d and Si 3p. A shell may have gaps between its marks, so its centre is a mean and needn't be a level. Weight in a distant band can pull a mark far out, and the centre too.", "Densities of states are of both spins, and are converged to about 5%, except beside narrow peaks and in dips. Those at the Fermi level are averaged over about 0.1 eV, so beside a steep edge they take in its tail.", "The rest of the states lies in shells that aren't named, such as most elements' outer s, or in no orbital, as between the atoms. Most metals' empty p shells aren't projected on, so their neighbours' counts and shares take in part of that weight.", "The d shell of La is wide enough to take in part of the neighbours' states, so its weight in the filled states and at the Fermi level can be too high.", "The f shell of La is empty in the free atom, so its count is mixed in from other states, and its weight in the filled states and at the Fermi level depends much on the projection.", "The remaining notes are on the crystal's structure and ground state.", "r²SCAN can give a metal moments that are too large, or that the real one lacks, and can choose the wrong order."], "structure": {"cell": {"a": 4.078, "c": 9.798}, "sites": [["La", "2a", 0, 0, 0], ["Co", "2c", 0, 0.5, 0.25], ["Ni", "2d", 0, 0.5, 0.75], ["Si", "4e", 0, 0, 0.3646]], "relaxed_in": "r²SCAN", "starting_structure": "a calculated one from the Alexandria database"}, "values": {"filled_shells": {"La 5d": {"electrons_per_atom": 2.4, "centre_eV": -2.8, "lower_mark_eV": -8.2, "upper_mark_eV": -0.3}, "La 4f": {"electrons_per_atom": 0.2, "centre_eV": -2.07, "lower_mark_eV": -5.5, "upper_mark_eV": -0.3}, "Co 3d": {"electrons_per_atom": 7.9, "centre_eV": -2.15, "lower_mark_eV": -3.8, "upper_mark_eV": -0.8}, "Ni 3d": {"electrons_per_atom": 8.8, "centre_eV": -2.33, "lower_mark_eV": -3.7, "upper_mark_eV": -1.1}, "Si 3p": {"electrons_per_atom": 3.0, "centre_eV": -3.21, "lower_mark_eV": -6.7, "upper_mark_eV": -0.8}}, "states_at_the_fermi_level_per_eV_per_atom": 0.45, "mean_states_per_eV_per_atom_in_ranges_from_the_fermi_level": {"−1.5 to 0 eV": 0.85, "−0.3 to 0 eV": 0.54, "0 to 0.3 eV": 0.4, "0 to 1.5 eV": 0.46}, "shares_at_the_fermi_level_percent": {"La 5d": 26, "Co 3d": 23, "Si 3p": 22, "Ni 3d": 15, "La 4f": 3, "the rest": 11}, "states_at_the_fermi_level_per_eV_per_atom_of_its_element": {"La 5d": 0.58, "La 4f": 0.07, "Co 3d": 0.53, "Ni 3d": 0.34, "Si 3p": 0.24}}, "ground_state": {"method": "r²SCAN", "program": "our DFT code", "energy_above_hull_meV_per_atom": 0, "magnetic_order": "ferromagnetic"}, "notes_on_the_results": {"notes": ["Within 1.5 eV of the Fermi level the density of states, per eV and atom and averaged over about 0.1 eV, is highest (1.46) at −1.05 eV. Within 1.5 eV of the Fermi level it is lowest (0.29) at the upper end of that range."]}, "run_times": {"this_property": ["Our DFT code, r²SCAN single point with density of states (5 atoms, 10×10×10 k-mesh, 18×18×18 k-mesh for the density of states, spin-polarised): 46 s on 16 vCPUs (AMD EPYC)."]}}